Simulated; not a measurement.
{"formula": "CuCrZrS4", "space_group": "Imma", "property": "band gap", "method": {"name": "HSE06, without phonons or spin–orbit coupling", "program": "dft", "known_error": "In our tests on 44 magnetic insulators of 3d metals, HSE06 missed the measured gap, mostly an edge of absorption, by 0.7 eV on average, and was usually too wide."}, "notes": ["Whether the gap is direct is judged in the zone of the magnetic cell, which is twice as large as the crystal's primitive cell and folds its bands.", "HSE06 can open a false gap in a magnetic chalcogenide, pnictide or intermetallic compound of V, Cr, Fe, Co or Ni that is really a metal, or make a real gap far too wide: in one of our tests three times the measured one.", "The remaining notes are on the crystal's structure and ground state.", "r²SCAN can choose the wrong magnetic order, or give one to a crystal that really has none."], "values": {"band_gap_eV": 0.88, "gap_type": "direct", "least_direct_gap_eV": 0.88}, "structure": {"cell": {"a": 7.245, "b": 7.204, "c": 10.112}, "sites": [["Cu", "4e", 0, 0.25, 0.6203], ["Cr", "4a", 0, 0, 0], ["Zr", "4c", 0.25, 0.25, 0.25], ["S", "8h", 0, -0.0006, 0.7581], ["S", "8i", 0.2291, 0.25, 0.9977]], "relaxed_in": "r²SCAN", "starting_structure": "a calculated one from the Materials Project"}, "ground_state": {"method": "r²SCAN", "program": "dft", "energy_above_hull_meV_per_atom": 0, "band_gap_eV": 0.31, "magnetic_order": "antiferromagnetic"}, "run_times": {"this_property": ["HSE06 single point with band energies (28 atoms, 18 k-points, bands at 3 k-points, spin-polarised): 92 s on 16 vCPUs (AMD EPYC).", "HSE06 single point with band energies (28 atoms, 18 k-points, bands at 3 k-points, spin-polarised): 60 s on 32 vCPUs (AMD EPYC).", "PBEsol+U single point, 6 runs (28 atoms, 4 k-points, spin-polarised): 16 to 32 s each on 4 vCPUs, summing to 2.2 min.", "PBEsol+U search for the lowest filling of the orbitals (28 atoms, 4 k-points, spin-polarised, light settings): 16 s on 4 vCPUs (Intel Xeon Platinum 8488C).", "Together these used 66 vCPU-minutes."]}}